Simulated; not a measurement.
{"formula": "WB2", "space_group": "Pmmn", "property": "orbital make-up of the electronic states", "method": {"name": "r²SCAN, with Löwdin's projections of the states", "program": "our DFT code", "known_error": "In our tests on 61 crystals, our DFT code and VASP agreed within 0.05 eV on a centre and 1 point on a share nine times in ten, but another choice of orbitals often changes a share by 10 to 60% of itself, and typically moves a centre by 0.1 eV, or by 0.3 for an early metal's d and 0.7 for a metal's p."}, "notes": ["Our DFT code projects the states on free atoms' orbitals, made orthogonal by Löwdin's method, and our own script averages over energy, so counts and shares are approximate.", "A shell's centre is the mean energy of the middle 80% of its filled states, over all its element's atoms, and its marks are the means around their 10% and 90% points. Its count includes its share of the bonds, so a formally empty shell has one too.", "Energies are from the Fermi level, and states are counted down to −17 eV. A shell may have gaps between its marks, so its centre is a mean and needn't be a level. Weight in a distant band can pull a mark far out, and the centre too.", "Densities of states are of both spins, and are converged to about 5%, except beside narrow peaks and in dips. Those at the Fermi level are averaged over about 0.1 eV, so beside a steep edge they take in its tail.", "The rest of the states lies in shells that aren't named, such as most elements' outer s, or in no orbital, as between the atoms. Most metals' empty p shells aren't projected on, so their neighbours' counts and shares take in part of that weight.", "These states are calculated without spin–orbit coupling, which would split W 5d."], "structure": {"origin_choice": 2, "cell": {"a": 2.917, "b": 4.649, "c": 4.214}, "sites": [["W", "2a", 0.25, 0.25, 0.1211], ["B", "4e", 0.25, 0.0573, 0.6157]], "relaxed_in": "r²SCAN", "starting_structure": "a calculated one from the Open Quantum Materials Database"}, "values": {"filled_shells": {"W 5d": {"electrons_per_atom": 4.8, "centre_eV": -3.62, "lower_mark_eV": -7.7, "upper_mark_eV": -1.3}, "B 2p": {"electrons_per_atom": 2.4, "centre_eV": -4.74, "lower_mark_eV": -9.8, "upper_mark_eV": -1.9}}, "states_at_the_fermi_level_per_eV_per_atom": 0.14, "mean_states_per_eV_per_atom_in_ranges_from_the_fermi_level": {"−1.5 to 0 eV": 0.19, "−0.3 to 0 eV": 0.12, "0 to 0.3 eV": 0.19, "0 to 1.5 eV": 0.25}, "shares_at_the_fermi_level_percent": {"W 5d": 72, "B 2p": 25, "the rest": 2}, "states_at_the_fermi_level_per_eV_per_atom_of_its_element": {"W 5d": 0.3, "B 2p": 0.053}}, "ground_state": {"method": "r²SCAN", "program": "our DFT code", "energy_above_hull_meV_per_atom": 13, "magnetic_order": "none"}, "notes_on_the_results": {"notes": ["Within 1.5 eV of the Fermi level the density of states, per eV and atom and averaged over about 0.1 eV, is highest (0.49) at the lower end of that range. Within 1.5 eV of the Fermi level it is lowest (0.11) at −0.30 eV.", "The remaining notes are on the crystal's structure and ground state.", "The crystal lies 13 meV per atom above another structure of this formula, one from our own calculations in space group P6_3/mmc."]}, "run_times": {"this_property": ["Our DFT code, r²SCAN single point with density of states (6 atoms, 864 k-points, 4,928-point k-mesh for the density of states): 9 s on 16 vCPUs (AMD EPYC)."]}}